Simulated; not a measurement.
{"formula": "ZnGa2S4", "space_group": "I-4", "property": "phonon spectrum", "method": {"name": "harmonic phonons by finite displacements in r²SCAN", "program": "The DFT code for the forces and phonopy 4.13 for the interpolation, with our own scripts for the force constants and sums", "known_error": "In our tests of r²SCAN on insulators without moments, the highest optical frequency at Γ, without any longitudinal shift, was typically 1.3% from the measured one (91 crystals) and the entropy at 298 K 1.2% (62), with nine in ten within about 6 and 4%, but one soft polar mode was 30% too low."}, "notes": ["The force constants are from frozen waves at 4 distinct wavevectors, on a superlattice that is at least 10 Å across.", "The LO–TO splitting is from Born charges and ε∞ found by perturbation theory with r²SCAN.", "The optical frequencies at Γ are without the shift of the longitudinal modes.", "The sums over the modes are given whether or not the crystal survives to each temperature, and leave out anharmonicity and thermal expansion.", "An instability between the calculated wavevectors could be missed, as could a weak one to a uniform strain.", "The Debye temperature is that of a Debye spectrum with the same mean frequency, and can lie far from the usual one, which rests on the sound waves.", "The dispersion's lines are in the reciprocal axes of the conventional cell, and run from Γ up to the wave that doubles the primitive cell. A point with * is interpolated, which is least sure for the lowest branches, and can make a real mode imaginary. At ζ = 0 the longitudinal modes have their shift for that direction.", "Wavevectors q are in the reciprocal axes of the conventional cell.", "The remaining notes are on the crystal's structure and ground state.", "The gap in r²SCAN is typically 20 to 30% too narrow, by our tests."], "structure": {"cell": {"a": 5.311, "c": 10.399}, "sites": [["Zn", "2a", 0, 0, 0], ["Ga", "2b", 0, 0, 0.5], ["Ga", "2c", 0, 0.5, 0.25], ["S", "8g", 0.241, 0.2503, 0.6301]], "relaxed_in": "r²SCAN", "starting_structure": "a calculated one from the Materials Project"}, "values": {"has_imaginary_modes": false, "highest_frequency_cm-1": 396, "optical_frequencies_at_gamma_cm-1": [110, 110, 112, 140, 140, 172, 231, 258, 258, 277, 319, 323, 323, 340, 357, 357, 358, 366], "highest_longitudinal_frequency_at_gamma_cm-1": 396, "frequencies_at_zone_boundary_cm-1": {"q = (1/2, 0, 1/2)": [63, 85, 100, 105, 115, 116, 128, 140, 163, 231, 242, 254, 272, 315, 331, 337, 346, 362, 365, 372, 373], "q = (1/2, 1/2, 0)": [63, 72, 83, 90, 96, 111, 123, 145, 181, 248, 250, 259, 267, 312, 324, 331, 350, 352, 362, 369, 371], "q = (0, 0, 1)": [80, 80, 95, 95, 97, 123, 132, 132, 145, 224, 258, 258, 278, 325, 336, 336, 345, 353, 353, 375, 385]}, "dispersion_cm-1": {"(ζ, 0, 0)": {"ζ = 0": [0, 0, 0, 110, 112, 113, 140, 141, 172, 231, 258, 265, 277, 319, 323, 340, 352, 357, 358, 366, 384], "ζ = 1/4*": [47, 53, 65, 101, 113, 119, 132, 137, 172, 228, 255, 257, 274, 316, 325, 341, 350, 358, 364, 366, 381], "ζ = 1/2*": [76, 81, 87, 103, 118, 119, 127, 138, 165, 231, 242, 254, 273, 316, 326, 342, 347, 362, 365, 371, 373], "ζ = 3/4*": [85, 88, 91, 97, 102, 122, 133, 136, 153, 227, 251, 258, 274, 321, 327, 338, 350, 357, 359, 373, 378], "ζ = 1": [80, 80, 95, 95, 97, 123, 132, 132, 145, 224, 258, 258, 278, 325, 336, 336, 345, 353, 353, 375, 385]}, "(ζ, ζ, 0)": {"ζ = 0": [0, 0, 0, 110, 112, 113, 140, 141, 172, 231, 258, 265, 277, 319, 323, 340, 352, 357, 358, 366, 384], "ζ = 1/8*": [30, 39, 53, 105, 111, 118, 135, 137, 174, 229, 257, 260, 276, 317, 324, 340, 352, 357, 361, 365, 383], "ζ = 1/4*": [53, 73, 89, 95, 108, 115, 129, 132, 177, 230, 254, 256, 275, 313, 325, 340, 349, 357, 362, 367, 379], "ζ = 3/8*": [64, 83, 88, 93, 98, 109, 124, 140, 180, 239, 253, 255, 272, 311, 324, 336, 346, 357, 361, 369, 374], "ζ = 1/2": [63, 72, 83, 90, 96, 111, 123, 145, 181, 248, 250, 259, 267, 312, 324, 331, 350, 352, 362, 369, 371]}, "(0, 0, ζ)": {"ζ = 0": [0, 0, 0, 110, 110, 112, 140, 140, 183, 231, 258, 258, 289, 319, 323, 323, 356, 357, 357, 358, 396], "ζ = 1/4*": [26, 26, 40, 109, 109, 110, 139, 139, 179, 230, 258, 258, 286, 319, 325, 325, 355, 356, 356, 361, 395], "ζ = 1/2*": [51, 51, 76, 106, 106, 106, 136, 136, 168, 229, 258, 258, 282, 321, 329, 329, 351, 355, 355, 367, 391], "ζ = 3/4*": [70, 70, 97, 100, 100, 109, 133, 133, 155, 226, 259, 259, 279, 323, 334, 334, 347, 353, 353, 372, 388], "ζ = 1": [80, 80, 95, 95, 97, 123, 132, 132, 145, 224, 258, 258, 278, 325, 336, 336, 345, 353, 353, 375, 385]}}, "density_of_states": {"bin_width_cm-1": 20, "percent_of_modes": [0, 0, 2, 6, 8, 12, 9, 1, 4, 1, 0, 4, 10, 5, 0, 4, 9, 10, 13, 1]}, "mean_frequency_cm-1": 228, "mean_frequency_by_element_cm-1": {"Zn": 147, "Ga": 185, "S": 270}, "debye_temperature_of_the_mean_frequency_K": 438, "widest_gap_cm-1": 37, "branch_groups": [{"branches": 9, "range_cm-1": [0, 187], "kinetic_energy_percent": {"Ga": 44, "S": 32, "Zn": 24}}, {"branches": 4, "range_cm-1": [224, 289], "kinetic_energy_percent": {"S": 68, "Zn": 17, "Ga": 14}}, {"branches": 8, "range_cm-1": [311, 396], "kinetic_energy_percent": {"S": 80, "Ga": 18}}], "zero_point_energy_meV_per_atom": 42.4, "vibrational_free_energy_meV_per_atom": {"50 K": 42, "100 K": 39, "200 K": 24, "298 K": 0, "600 K": -115, "1000 K": -327}, "vibrational_entropy_J_per_K_mol_atoms": {"50 K": 2.6, "100 K": 8.5, "200 K": 19.5, "298 K": 27.9, "600 K": 44.2, "1000 K": 56.7}, "isochoric_heat_capacity_J_per_K_mol_atoms": {"50 K": 5.4, "100 K": 12.0, "200 K": 19.5, "298 K": 22.2, "600 K": 24.2, "1000 K": 24.7}, "isochoric_specific_heat_at_298_K_J_per_g_K": 0.466, "mean_on_site_force_constant_N_per_m": {"Zn": 108, "Ga": 187, "S": 157}, "rms_displacement_along_one_axis_at_298_K_Å": {"Zn": 0.103, "Ga": 0.092, "S": 0.093}, "rms_displacement_along_one_axis_at_0_K_Å": {"Zn": 0.048, "Ga": 0.043, "S": 0.051}, "rms_displacement_by_axis_at_298_K_Å": {"Zn": {"c": 0.108, "perpendicular to c": 0.101}, "Ga": {"c": 0.089, "perpendicular to c": 0.093}, "S": {"c": 0.093, "perpendicular to c": 0.093}}}, "measured": ["Measured on ZnGa2S4 (phase not stated): heat capacity 164.6 J/(mol K) (300 K, smoothed values)."], "ground_state": {"method": "r²SCAN", "program": "dft", "energy_above_hull_meV_per_atom": 0, "magnetic_order": "none"}, "notes_on_the_results": {"notes": ["The zone's boundary is listed only where a wave doubles the cell. The softest mode there has 46% of its kinetic energy on Ga, 31% on S and 23% on Zn."]}, "run_times": {"this_property": ["r²SCAN single point, 51 runs: from 9 s (7 atoms, 128 k-points) to 32 s (14 atoms, 64 k-points) on 4 vCPUs (AMD EPYC), summing to 19 min.", "r²SCAN DFPT permittivity and Born charges with their ground state (7 atoms, 5×5×5 k-mesh, further k-points of its own for the field's response): 11 s on 16 vCPUs (AMD EPYC).", "phonopy, phonon spectrum and thermal properties from given force constants (7 atoms): 2 s on 4 vCPUs (AMD EPYC).", "phonopy, phonon density of states from given force constants (7 atoms): 1 s on 4 vCPUs (AMD EPYC).", "phonopy, phonon dispersion from given force constants (7 atoms): 2 s on 4 vCPUs (AMD EPYC).", "Together these used 81 vCPU-minutes."]}}